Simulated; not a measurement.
{"formula": "Rb6OBr4", "space_group": "R-3c", "property": "spin–orbit splittings at the band edges", "method": {"name": "r²SCAN with spin–orbit coupling", "program": "dft", "known_error": "In our tests on 11 semiconductors with no atom heavier than tellurium, r²SCAN's split-off energies were typically 5% under the measured ones (in Carrier and Wei, arXiv:cond-mat/0403409), while its gaps are usually too narrow, and its spin splittings have had only one test against measurement (Sakano et al., arXiv:1205.3005)."}, "notes": ["The bands, and so the gap, were made self-consistent with spin–orbit coupling, with no atom moved.", "The crystal has an inversion, which with time reversal keeps every level twofold, so no band's spins are split.", "The remaining notes are on the crystal's structure and ground state.", "The gap in r²SCAN+rVV10 is typically 20 to 30% too narrow, by our tests."], "values": {"r²SCAN_gap_without_the_coupling_eV": 2.08, "r²SCAN_gap_with_the_coupling_eV": 2.08, "valence_top_at": "Γ", "conduction_bottom_at": "Γ", "valence_spin_splitting_meV": 0, "valence_spin_splitting_coefficient_α_eV_Å": 0, "conduction_spin_splitting_meV": 0, "conduction_spin_splitting_coefficient_α_eV_Å": 0}, "structure": {"cell": {"a": 12.864, "c": 16.465}, "sites": [["Rb", "36f", 0.0253, 0.1823, 0.4041], ["O", "6b", 0, 0, 0], ["Br", "6a", 0, 0, 0.25], ["Br", "18e", 0.3711, 0, 0.25]], "relaxed_in": "r²SCAN+rVV10", "starting_structure": "a measured one from the Crystallography Open Database"}, "ground_state": {"method": "r²SCAN+rVV10", "program": "dft", "energy_above_hull_meV_per_atom": 0, "magnetic_order": "none"}, "notes_on_the_results": {"notes": ["Without the coupling, neither edge is a threefold level that lies clear of the other bands, so no split-off energy is given."]}, "run_times": {"this_property": ["r²SCAN single point, 2 runs (22 atoms): 16 s (3×3×3 k-mesh) and 22 s (54 k-points) on 4 vCPUs (AMD EPYC).", "r²SCAN single point with band energies (22 atoms, 3×3×3 k-mesh, bands at 24 k-points): 13 s on 16 vCPUs (AMD EPYC).", "r²SCAN single point with band energies (22 atoms, 3×3×3 k-mesh, bands at 3 k-points): 19 s on 4 vCPUs (AMD EPYC).", "r²SCAN+SOC single point with band energies (22 atoms, 3×3×3 k-mesh, with a search for the band edges over many further k-points): 25 s on 16 vCPUs (AMD EPYC).", "Together these used 14 vCPU-minutes."]}}